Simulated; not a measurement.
{"formula": "GdNiSi2", "space_group": "Cmcm", "property": "Mössbauer parameters", "of": {"nucleus": "155Gd"}, "method": {"name": "r²SCAN", "program": "dft", "known_error": "In our tests its isomer shifts missed 17 measured ones by 0.02 mm/s on average, of a range of 0.7."}, "notes": ["The parameters are for atoms at rest. Velocities are for the γ ray of 86.5 keV. The coupling is eQVzz, for the ground level's tabulated quadrupole moment Q of +1270 mb (Stone, IAEA, INDC(NDS)-0833, 2021).", "The isomer shift is against a source in SmPd₃, from the density at the nucleus by a straight line that is fitted to the measured shifts of 17 sites. Thirteen of those sites are in closely related silicides, and none is in an oxide. In our tests on three metals, Vzz was 0.4 to 1.6 times the measured one.", "Spin–orbit coupling is left out, which can move the gradients at and beside Gd. In our tests it moved some heavy elements' by next to nothing, and Bi's in Bi₂Se₃ by over half.", "The gradients are those of the magnetic state, whose order, uneven filling of the orbitals or slight distortion can give a site a gradient or an asymmetry that the structure's symmetry forbids.", "The remaining notes are on the crystal's structure and ground state.", "r²SCAN can choose the wrong magnetic order in a metal."], "structure": {"cell": {"a": 4.036, "b": 16.328, "c": 3.978}, "sites": [["Gd", "4c", 0, 0.1064, 0.25], ["Ni", "4c", 0, 0.3208, 0.25], ["Si", "4c", 0, 0.4594, 0.25], ["Si", "4c", 0, 0.7502, 0.25]], "relaxed_in": "r²SCAN", "starting_structure": "a calculated one from the Materials Project"}, "values": {"sites": {"Gd": {"isomer_shift_mm_per_s": 0.57, "quadrupole_coupling_mm_per_s": 2.88, "Vzz_1e21_V_per_m2": 6.55, "asymmetry": 0.4, "Vzz_axis": "along b"}}}, "ground_state": {"method": "r²SCAN", "program": "dft", "energy_above_hull_meV_per_atom": 0, "magnetic_order": "antiferromagnetic"}, "notes_on_the_results": {"notes": ["No hyperfine field is given, since in our tests at Eu and Gd its contact part was 3 to 8 times the whole measured field."]}, "run_times": {"this_property": ["r²SCAN single point with electric field gradients, 2 runs (8 atoms, spin-polarised): 88 s (1,440 k-points) and 2.4 min (3,072 k-points) on 16 vCPUs (AMD EPYC)."]}}